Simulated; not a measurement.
{"formula": "MgAg3", "space_group": "Pm-3m", "property": "orbital make-up of the electronic states", "method": {"name": "r²SCAN, with Löwdin's projections of the states", "program": "our DFT code", "known_error": "In our tests on 61 crystals, our DFT code and VASP agreed within 0.05 eV on a centre and 1 point on a share nine times in ten, but another choice of orbitals often changes a share by 10 to 60% of itself, and typically moves a centre by 0.1 eV, or by 0.3 for an early metal's d and 0.7 for a metal's p."}, "notes": ["Our DFT code projects the states on free atoms' orbitals, made orthogonal by Löwdin's method, and our own script averages over energy, so counts and shares are approximate.", "A shell's centre is the mean energy of the middle 80% of its filled states, over all its element's atoms, and its marks are the means around their 10% and 90% points. Its count includes its share of the bonds, so a formally empty shell has one too.", "Energies are from the Fermi level, and states are counted down to −12 eV. A shell may have gaps between its marks, so its centre is a mean and needn't be a level. Weight in a distant band can pull a mark far out, and the centre too.", "Densities of states are of both spins, and are converged to about 5%, except beside narrow peaks and in dips. Those at the Fermi level are averaged over about 0.1 eV, so beside a steep edge they take in its tail."], "caution": "Some of these results are doubtful; see the notes after them.", "values": {"filled_shells": {"Ag 4d": {"electrons_per_atom": 9.9, "centre_eV": -5.11, "lower_mark_eV": -6.2, "upper_mark_eV": -3.9}}, "states_at_the_fermi_level_per_eV_per_atom": 0.28, "mean_states_per_eV_per_atom_in_ranges_from_the_fermi_level": {"−1.5 to 0 eV": 0.26, "−0.3 to 0 eV": 0.28, "0 to 0.3 eV": 0.28, "0 to 1.5 eV": 0.27}, "shares_at_the_fermi_level_percent": {"Ag 4d": 10, "the rest": 90}, "states_at_the_fermi_level_per_eV_per_atom_of_its_element": {"Ag 4d": 0.038}}, "structure": {"cell": {"a": 4.118}, "sites": [["Mg", "1a", 0, 0, 0], ["Ag", "3c", 0, 0.5, 0.5]], "relaxed_in": "r²SCAN", "starting_structure": "a calculated one from the Materials Project"}, "ground_state": {"method": "r²SCAN", "program": "our DFT code", "energy_above_hull_meV_per_atom": 5, "magnetic_order": "none"}, "notes_on_the_results": {"notes": ["Within 1.5 eV of the Fermi level the density of states, per eV and atom and averaged over about 0.1 eV, is highest (0.32) at −0.60 eV. Within 1.5 eV of the Fermi level it is lowest (0.16) at −1.30 eV.", "The rest of the states lies in shells that aren't named, such as most elements' outer s, or in no orbital, as between the atoms. At the Fermi level it is so large that the named shells are a poor description. Most metals' empty p shells aren't projected on, so their neighbours' counts and shares take in part of that weight.", "The remaining notes are on the crystal's structure and ground state.", "The crystal lies 5 meV per atom above another structure of this formula, one built by analogy with a form of MgAu₃, in space group Cmcm."]}, "run_times": {"this_property": ["Our DFT code, r²SCAN single point with density of states (4 atoms, 9×9×9 k-mesh, 16×16×16 k-mesh for the density of states): 12 s on 4 vCPUs (Intel Xeon)."]}}